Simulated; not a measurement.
{"formula": "Mn3Sn2", "space_group": "Pnma", "property": "dilute substitutional solute", "of": {"solute": "Y"}, "method": {"name": "r²SCAN supercell, relaxed in a fixed cell and corrected for its strain", "program": "dft", "known_error": "In pure non-magnetic metals, plain r²SCAN missed 22 measured heats of solution by 0.13 eV on average and up to 0.5, 32 changes of volume by 0.6 Å³ and up to 3.8, with transition metals' the worst, and 18 bindings with a vacancy by 0.07 eV and up to 0.2, and all three heats at saturation were 0.3 to 0.7 eV too high; no compound was checked; no magnet was checked in this functional."}, "notes": ["One atom of Y took the place of one of Mn or Sn in a ferromagnetic supercell of 60 atoms that repeats every 9.4 Å, and the atoms were relaxed in the fixed cell. Each of four unlike sites was calculated.", "An element's sites are numbered in the order in which the structure lists them.", "The values leave out spin–orbit coupling.", "The remaining notes are on the crystal's structure and ground state.", "r²SCAN can give a metal moments that are too large, or that the real one lacks, and can choose the wrong order.", "r²SCAN's large moments on Mn made several metals' volumes over 5% too large in our tests."], "caution": "The crystal's structure or ground state is in some doubt; see the notes after the results.", "structure": {"cell": {"a": 7.609, "b": 5.597, "c": 8.669}, "sites": [["Mn", "4c", 0.0892, 0.25, 0.1209], ["Mn", "8d", 0.2339, 0.5074, 0.8691], ["Sn", "4c", 0.4019, 0.25, 0.6408], ["Sn", "4c", 0.4388, 0.25, 0.0954]], "relaxed_in": "r²SCAN", "starting_structure": "a calculated one from the Materials Project"}, "values": {"replaces": "Mn", "site": ["Mn", "8d", 0.2339, 0.5074, 0.8691], "heat_of_solution_from_its_element_eV": -0.07, "chemical_potential_of_the_replaced_atom_for_that_heat_from_its_element_eV": -0.1, "heat_of_solution_at_saturation_eV": 1.76, "change_of_volume_Å3_per_solute_atom": 26.3, "solute_moment_μB": -0.1}, "ground_state": {"method": "r²SCAN", "program": "dft", "energy_above_hull_meV_per_atom": 0, "magnetic_order": "ferromagnetic", "kind_of_order_is_decided_in_this_method": false}, "notes_on_the_results": {"notes": ["Its heat of solution on Mn2 is −0.07 eV, counted from hcp Y (space group P6_3/mmc, ferromagnetic in r²SCAN, unlike the real metal; the moments lower that metal by about 40 meV per Y atom), so dissolving it gives off heat. That is for the growth of the host that favours the solute most, with a chemical potential, counted from the element at 0 K, of −0.10 eV for Mn, in equilibrium with elemental Sn. The heat would be 0.01 eV on Sn2, 0.43 eV on Mn1 and 0.81 eV on Sn1, in the growth that favours each. So those differences needn't be site preferences. The Y prefers the site of Mn2 to that of Sn2 by 0.17 eV where the host is grown poorest in Mn, and the site of Mn2 to that of Sn2 by 0.03 eV where it is poorest in Sn. At saturation the heat on Mn2 is 1.76 eV, with chemical potentials, counted from the elements at 0 K, of −1.78 eV for Y and −0.05 eV for Mn, in equilibrium with solid Mn₃Sn (structure by analogy) and solid YMnSn₂ from the Materials Project. That heat depends on how stable solid Mn₃Sn really is, for which only a predicted structure was used. The higher the heat at saturation, the less dissolves.", "With the Y on Mn2, relaxing moves the nearest atoms: 5 Mn by 0.09 Å outwards on average; 6 Sn by 0.15 Å outwards on average. The Y ends 0.02 Å off the site, and as nearest neighbours has 5 Mn at 2.83 to 2.96 Å and 6 Sn at 2.92 to 3.15 Å. By the cell's stress and the host's bulk modulus, each atom of Y would swell the crystal by 26.3 Å³, or 143% of a mean atom's volume. For the fixed cell's strain, 0.08 eV has been taken off its energy there. For a large misfit, larger cells changed the heats by up to 0.2 eV in our three tests, and may change them by more. The Y has a moment of 0.13 μB, against the host's. It changes the crystal's net moment by −4.21 μB.", "On Sn2 the Y would change the volume by +11.2 Å³, has a moment of 0.20 μB against the host's, and has 8 Mn at 2.85 to 3.31 Å and 2 Sn at 3.21 Å. On Mn1 it would change the volume by +31.3 Å³, has next to no moment, and has 5 Sn at 2.87 to 2.94 Å and 6 Mn at 2.94 to 3.00 Å. On Sn1 it would change the volume by +10.7 Å³, has a moment of 0.22 μB against the host's, and has 9 Mn at 2.78 to 3.24 Å.", "No site between the atoms was calculated. Each cell was relaxed again after the Y had been pushed 0.3 Å off its place, so that no symmetry could hold it. That gained no more than 0.02 eV. A lower form may still have been missed. Zero-point motion and the entropy of vibrations are left out.", "The remaining notes are on the crystal's structure and ground state.", "Learned potentials relaxed some other structures of this formula and put them higher, and DFT didn't calculate them, so one may still be lower.", "The magnetic order is undecided, since the lowest states are too close to rank with confidence."]}, "run_times": {"this_property": ["Choice of a supercell: 3 s on 16 vCPUs (AMD EPYC).", "r²SCAN single point (20 atoms, 420 k-points, spin-polarised): 4.6 min on 16 vCPUs (AMD EPYC).", "r²SCAN single point, 6 runs (spin-polarised): from 4.1 min (20 atoms, 420 k-points) to 18 min (60 atoms, 140 k-points) on 16 vCPUs (AMD EPYC), summing to 65 min.", "r²SCAN relaxation in a fixed cell, 12 runs (60 atoms, 18 k-points, spin-polarised): from 2.8 min (4 steps) to 5.4 min (8 steps) on 16 vCPUs (AMD EPYC), summing to 44 min.", "Together these used 30 vCPU-hours.", "Its runs, timed or not, include those on the perfect crystal, but not any shared ones behind its elements' energies and its competing phases."]}}